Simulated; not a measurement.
{"formula": "Sr2RhIrSi2", "space_group": "P-4m2", "property": "plasma frequency and Fermi velocity", "method": {"name": "r²SCAN+rVV10", "program": "The DFT code and BoltzTraP2 26.3.1", "known_error": "In our tests on 28 metals, its plasma frequencies missed the measured ones by 13% in the median and were mostly too high, most of all in the magnets Fe and FeSn, at 1.7 and 2.6 times the measured."}, "notes": ["BoltzTraP2 interpolated the bands from 355 irreducible k-points. The sums over the Fermi surface are at 300 K, without spin–orbit coupling. The plasma frequency is Drude's, unscreened. All electrons are taken to have one mean free path λ, which isn't calculated. Correlations that make electrons heavier are left out."], "structure": {"cell": {"a": 4.077, "c": 8.737}, "sites": [["Sr", "2g", 0, 0.5, 0.3072], ["Rh", "1a", 0, 0, 0], ["Ir", "1b", 0.5, 0.5, 0], ["Si", "2g", 0, 0.5, 0.8597]], "relaxed_in": "r²SCAN+rVV10", "starting_structure": "a calculated one from the Open Quantum Materials Database"}, "values": {"plasma_frequency_eV": 3.5, "rms_fermi_velocity_1e5_m_per_s": 5.17, "resistivity_times_mean_free_path_1e-16_ohm_m2": 21.0, "lowest_plasma_frequency_eV": 3.19, "highest_plasma_frequency_eV": 4.05, "resistivity_times_mean_free_path_along_best_axis_1e-16_ohm_m2": 16.4, "resistivity_times_mean_free_path_along_worst_axis_1e-16_ohm_m2": 24.5}, "ground_state": {"method": "r²SCAN+rVV10", "program": "dft", "energy_above_hull_meV_per_atom": 0, "magnetic_order": "none"}, "notes_on_the_results": {"notes": ["The plasma frequency is 3.19 eV in the ab plane and 4.05 along c, with a root mean square of 3.50. On their own k-mesh, these sums have 0.42 states per eV and atom at the Fermi level.", "The resistivity times λ is 24.5 × 10⁻¹⁶ Ω m² in the ab plane and 16.4 along c, with a harmonic mean of 21.0."]}, "run_times": {"this_property": ["r²SCAN+rVV10 single point with band energies, 2 runs (6 atoms, 294 k-points): 19 s (bands at 147 k-points) and 20 s (bands at 60 k-points) on 4 vCPUs (AMD EPYC).", "r²SCAN+rVV10 single point with band energies, 3 runs (6 atoms, 294 k-points): from 9 s (bands at 355 k-points) to 10 s (bands at 320 k-points) on 16 vCPUs (AMD EPYC), summing to 29 s.", "BoltzTraP2, band interpolation and Boltzmann transport, 3 runs (6 atoms, 4 bands): from 3 s (60 irreducible k-points) to 5 s (355 irreducible k-points) on 4 vCPUs (AMD EPYC), summing to 11 s.", "Together these used 11 vCPU-minutes."]}}